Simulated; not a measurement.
{"formula": "C10H22CoN4O16P4", "space_group": "P-1", "property": "Bader charges", "method": {"name": "r²SCAN+U+rVV10 (U = 2.3 eV on Co), with Bader's analysis of the density", "program": "our DFT code", "known_error": "In our tests on over 100 crystals, our DFT code's and VASP's mean charges of an element differed by 0.01 e in the median, and by about 0.3 e at most, in perchlorates, where our DFT code's match a calculation with all the electrons."}, "notes": ["Sites are numbered by element in the order of the structure's list, and are given only where an element's atoms differ by 0.05 e or more.", "A Bader charge is not an oxidation state: in a salt it's usually smaller, and in an alloy it also counts how the atoms share the space.", "Our own script averages the atoms' charges, and gives any maximum of the density on a bond between two like atoms of a non-metal or metalloid to those atoms.", "The remaining notes are on the crystal's structure and ground state.", "In our tests on oxides, the gap in r²SCAN with a U missed measured ones by 0.5 eV on average, and was about as often too wide as too narrow.", "r²SCAN+U+rVV10 can choose the wrong magnetic order, or give one to a crystal that really has none."], "caution": "The crystal's structure or ground state is in some doubt; see the notes after the results.", "structure": {"cell": {"a": 7.212, "b": 8.509, "c": 9.506, "alpha": 105.54, "beta": 109.97, "gamma": 97.39}, "sites": [["N", "2i", 0.1518, 0.9159, 0.411], ["N", "2i", 0.2478, 0.8458, 0.6217], ["H", "2i", 0.008, 0.626, 0.5419], ["H", "2i", 0.0167, 0.6818, 0.9828], ["H", "2i", 0.1104, 0.2904, 0.7334], ["H", "2i", 0.1502, 0.9848, 0.3352], ["H", "2i", 0.2491, 0.7642, 0.0344], ["H", "2i", 0.2665, 0.8195, 0.834], ["H", "2i", 0.3206, 0.5399, 0.3856], ["H", "2i", 0.3515, 0.5344, 0.0339], ["H", "2i", 0.3907, 0.4542, 0.6428], ["H", "2i", 0.416, 0.071, 0.6162], ["H", "2i", 0.4762, 0.9618, 0.8447], ["Co", "1a", 0, 0, 0], ["C", "2i", 0.0147, 0.7706, 0.3795], ["C", "2i", 0.074, 0.7269, 0.5128], ["C", "2i", 0.2917, 0.9601, 0.5579], ["C", "2i", 0.3701, 0.8394, 0.7763], ["C", "2i", 0.4845, 0.6992, 0.7707], ["P", "2i", 0.3424, 0.2829, 0.333], ["P", "2i", 0.3748, 0.2738, 0.0169], ["O", "2i", 0.1161, 0.788, 0.0242], ["O", "2i", 0.186, 0.1172, 0.2409], ["O", "2i", 0.2185, 0.1091, 0.9383], ["O", "2i", 0.2269, 0.4272, 0.3182], ["O", "2i", 0.2635, 0.4214, 0.0161], ["O", "2i", 0.3381, 0.5415, 0.6971], ["O", "2i", 0.4664, 0.3079, 0.505], ["O", "2i", 0.4698, 0.7078, 0.0558]], "relaxed_in": "r²SCAN+U+rVV10 (U = 2.3 eV on Co)", "starting_structure": "a measured one from the Crystallography Open Database"}, "values": {"mean_charges_e": {"N": -1.35, "H": 0.41, "Co": 1.51, "C": 0.33, "P": 3.61, "O": -1.43}, "charges_of_unlike_sites_e": {"H1": 0.16, "H2": 0.62, "H3": 0.17, "H4": 0.57, "H5": 0.65, "H6": 0.11, "H7": 0.66, "H8": 0.67, "H9": 0.62, "H10": 0.19, "H11": 0.09, "C1": 0.43, "C2": 0.4, "C3": 1.1, "C4": 0.35, "C5": -0.61, "O1": -1.25, "O2": -1.53, "O3": -1.53, "O4": -1.46, "O5": -1.48, "O6": -1.15, "O7": -1.53, "O8": -1.53}, "mean_basin_volumes_Å3": {"N": 12.4, "H": 3.4, "Co": 9.2, "C": 9.0, "P": 3.5, "O": 16.6}}, "ground_state": {"method": "r²SCAN+U+rVV10", "program": "our DFT code", "energy_above_hull_meV_per_atom": 194, "magnetic_order": "ferromagnetic", "kind_of_order_is_decided_in_this_method": false}, "notes_on_the_results": {"notes": ["The remaining notes are on the crystal's structure and ground state.", "The magnetic order is undecided, since the lowest states are too close to rank with confidence. The spins lie 7.2 Å or more apart and hardly couple, so they would be paramagnetic at all but the lowest temperatures."]}, "run_times": {"this_property": ["Our DFT code, r²SCAN+U+rVV10 single point with Bader charges (57 atoms, 96 k-points, spin-polarised): 4.8 min on 16 vCPUs (Intel Xeon)."]}}